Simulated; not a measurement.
{"formula": "K3PmY2Te6", "space_group": "C2/m", "property": "relaxed structure and formation energy", "method": {"name": "r²SCAN+rVV10", "program": "our DFT code"}, "notes": ["A learned potential took the relaxation's first steps, and DFT finished it. No distortion of lower symmetry was looked for, except any that an order of spins or orbitals brings, so the crystal may be unstable against one.", "The values with spin–orbit coupling rest on a further run, with no atom moved. All the others leave it out. In our tests on six compounds, our DFT code and VASP differed by 0.01 eV per atom on average in the coupling's effect on the formation energy.", "The hull is built from a list of measured and predicted phases of these elements, in the same method. Most of those were relaxed by a learned potential and then loosely by DFT, which in a few left the potential's cell as it was.", "The density takes Pm's mass number as 145.", "A label such as K1 counts that element's sites, in the structure's order.", "The formation energy is relative to bcc K, double hcp Pm, hcp Y (ferromagnetic in r²SCAN+rVV10, unlike the real metal; the moments lower that metal by about 40 meV per Y atom) and trigonal Te.", "Our list of phases has no other structure of this formula, so none was compared.", "Pm is calculated as trivalent, with its 4f electrons held in the core, so their moment and levels are left out. Its PAW file is pslibrary's, regenerated with an added f projector that was set by agreement with VASP.", "Holding 4f in the core leaves false steps in formation energy from one lanthanide to the next. The energy above the hull mostly cancels these steps. A frozen 4f shell overstates the lanthanides' contraction. In our r²SCAN tests against measured cells, insulators' volumes were typically 2% too large with Pr or Nd and 1 to 2% too small with Dy to Tm, against 0.5% too large with Y, La or Lu.", "Promethium has no stable isotope, so this crystal is radioactive.", "The gap in r²SCAN+rVV10 is typically 20 to 30% too narrow, by our tests.", "With spin–orbit coupling a gap in r²SCAN+rVV10 is usually too narrow, so it needn't be nearer the real one than the gap without.", "Its values with spin–orbit coupling are our DFT code's without it, plus the changes that VASP finds in r²SCAN, since our DFT code can't add it with our PAW files that hold 4f electrons in the core."], "structure": {"cell": {"a": 7.785, "b": 13.485, "c": 8.51, "beta": 107.76}, "sites": [["K", "2a", 0, 0, 0], ["K", "4g", 0, 0.3352, 0], ["Pm", "2d", 0, 0.5, 0.5], ["Y", "4h", 0, 0.1669, 0.5], ["Te", "4i", 0.2321, 0, 0.7131], ["Te", "8j", 0.2407, 0.3306, 0.7138]], "relaxed_in": "r²SCAN+rVV10", "before_relaxation": {"source": "a calculated one from the Alexandria database", "space_group": "C2/m", "cell": {"a": 7.846, "b": 13.591, "c": 8.654, "beta": 107.59}, "sites": [["K", "2a", 0, 0, 0], ["K", "4g", 0, 0.3349, 0], ["Pm", "2d", 0, 0.5, 0.5], ["Y", "4h", 0, 0.1669, 0.5], ["Te", "4i", 0.2311, 0, 0.71], ["Te", "8j", 0.2396, 0.3306, 0.7104]]}}, "values": {"formation_energy_eV_per_atom": -1.667, "energy_above_hull_meV_per_atom": 1, "band_gap_eV": 1.56, "gap_is_direct": false, "least_direct_gap_eV": 2.16, "density_g_per_cm3": 4.71, "volume_Å3_per_atom": 35.45, "magnetic_order_without_4f_moments": "none", "formation_energy_with_spin_orbit_eV_per_atom": -1.655, "band_gap_with_spin_orbit_eV": 1.27, "least_direct_gap_with_spin_orbit_eV": 2.04, "dimensions_of_bonding": 3, "is_polar": false, "nearest_neighbours_Å": {"Y–Te": 3.1, "Pm–Te": 3.15, "K–Te": 3.45}, "neighbours": {"K1": "6 Te (2 at 3.45 and 4 at 3.50 Å) [KTe₆ octahedron, angles 80 to 100°]", "K2": "6 Te (2 at 3.47, 2 at 3.48 and 2 at 3.50 Å) [KTe₆ octahedron, angles 80 to 101°]", "Pm": "6 Te (2 at 3.15 and 4 at 3.16 Å) [PmTe₆ octahedron]", "Y": "6 Te at 3.10 Å [YTe₆ octahedron]", "Te1": "2 Y at 3.10 Å, 1 Pm at 3.15 Å and 3 K (1 at 3.45 and 2 at 3.48 Å)", "Te2": "2 Y at 3.10 Å, 1 Pm at 3.16 Å and 3 K (1 at 3.47 and 2 at 3.50 Å)"}, "lowest_mixture_of_other_formulas": [{"formula": "KYTe2", "space_group": "R-3m", "share_of_atoms": 0.667, "formation_energy_eV_per_atom": -1.666, "structure_is_from": "the Materials Project"}, {"formula": "KPmTe2", "space_group": "R-3m", "share_of_atoms": 0.333, "formation_energy_eV_per_atom": -1.674, "structure_is_by_analogy": true}], "energy_above_that_mixture_meV_per_atom": 1}, "notes_on_the_results": {"notes": ["Through its 6 Te, Pm shares edges with 6 Y. Through its 6 Te, Y shares edges with 3 Pm and 3 Y. That count leaves out K.", "No moments survive from a start with parallel spins.", "The band gap is indirect, from Γ to the zone-boundary point k = (0, 1, 0). The least direct gap lies at a point near k = (0, 0.84, 0). Here k is in the reciprocal axes of the conventional cell.", "In VASP's r²SCAN, the gap with spin–orbit coupling is 1.31 eV, against 1.60 eV without it. Its band edges weren't searched for again with spin–orbit coupling, so its gap with that may be too wide."], "on_the_method": {"known_error": "On compounds with a large volume per atom in our tests, it missed measured formation enthalpies by 0.06 eV per atom and volumes by 1.7% on average. Its competing phases and elements may have used any of our builds. Put on one zero, their energies agreed within 0.13 meV per atom in nine of ten, but about one magnetic run in fifty ended in another state."}}, "run_times": {"relaxation_and_ground_state": ["The learned potential PET-OMat, first guess at the structure, which DFT may not use (12 atoms): 9 s on 4 vCPUs (AMD EPYC).", "Our DFT code, r²SCAN+rVV10 single point (12 atoms, 3×3×3 k-mesh, spin-polarised): 43 s on 4 vCPUs (Intel Xeon).", "Our DFT code, r²SCAN+rVV10 relaxation, 2 runs (12 atoms): 13 s (100 k-points, 2 steps) and 18 s (3×3×3 k-mesh, 6 steps) on 16 vCPUs (Intel Xeon).", "Our DFT code, r²SCAN+rVV10 single point with band energies, 3 runs (12 atoms, 3×3×3 k-mesh): from 13 s (bands at 31 k-points) to 27 s (bands at 81 k-points) on 16 vCPUs, summing to 59 s."]}}